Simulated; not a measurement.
{"formula": "GaAs", "space_group": "P6_3mc", "property": "surface energy and band edges", "of": {"face": "(2 1 -3 0)", "termination": "GaAs, with GaAs at 0.44 Å beneath it as cut"}, "method": {"name": "r²SCAN on a slab, with HSE06 for the band edges that are marked so", "program": "dft", "known_error": "In our tests on ten faces, ionisation energies were on average 0.4 eV off in HSE06 and 0.8 in r²SCAN, and up to 1.1 and 1.7 too low (MgO), and seven faces' affinities 0.3 and 0.4 eV off on average, and up to 0.9 and 1.2; the surface energy is untested."}, "notes": ["The cut breaks 8.6 Ga–As (2.45 Å) bonds per nm², for the two new faces together.", "The slab is bare and stoichiometric. A learned potential (PET-OMat) chose its cut and starting positions, from which r²SCAN relaxed it, with its middle held. A reconstruction may have been missed."], "values": {"surface_energy_J_per_m2": 0.64, "ionisation_energy_eV": 4.99, "electron_affinity_eV": 4.02, "ionisation_energy_hse06_eV": 5.15, "electron_affinity_hse06_eV": 3.81, "gap_at_face_eV": 0.97, "tensile_surface_stress_averaged_over_directions_N_per_m": 0.4, "outer_atoms_move_out_from_slab_middle_A": {"Ga": -0.53, "As": 0.19}}, "measured": ["Measured on GaAs (cubic, F-43m): electron affinity 4.07 eV.", "Measured on GaAs (zincblende, F-43m): electron affinity 4.05 eV (298 K).", "Measured on GaAs (F-43m): ionisation energy 5.5 eV (photoemission threshold).", "Measured on GaAs (F-43m): ionisation energy 5.47 eV (vacuum-cleaved surface).", "Measured on GaAs (zinc-blende, F-43m): surface energy 0.86 J/m² ((110) face).", "Measured on GaAs (F-43m): surface energy 0.76 J/m² (single crystal, (110) face, double cantilever beam).", "Measured on GaAs (F-43m): surface energy 0.76 J/m² ((110) face, fracture surface energy)."], "structure": {"cell": {"a": 3.994, "c": 6.587}, "sites": [["Ga", "2b", "1/3", "2/3", 0], ["As", "2b", "1/3", "2/3", 0.3739]], "relaxed_in": "r²SCAN", "starting_structure": "a calculated one from the Open Quantum Materials Database", "slab": {"atoms": 48, "thickness_A": 15.7, "surface_cell": {"a": 6.59, "b": 10.57, "gamma": 90.0}}}, "ground_state": {"method": "r²SCAN", "program": "dft", "energy_above_hull_meV_per_atom": 11, "magnetic_order": "none"}, "notes_on_the_results": {"notes": ["The remaining notes are on the crystal's structure and ground state.", "The crystal lies 11 meV per atom above another structure of this formula, a measured one (COD 9008845) in space group F-43m.", "At its size, the gap in r²SCAN is typically 20 to 40% too narrow, by our tests, and can be under half the real one."]}, "run_times": {"this_property": ["The learned potential PET-OMat, first guess at the structure, which DFT may not use (4 atoms): 8 s on 4 vCPUs (Intel Xeon).", "The learned potential PET-OMat, screening and relaxations of candidate slabs, 3 runs (at most 128 atoms): from 30 s (1 face) to 2.8 min (12 faces) on 16 vCPUs (AMD EPYC), summing to 4.2 min.", "r²SCAN relaxation in a fixed cell, 6 runs (cell with vacuum, 4 steps): from 21 s (20 atoms, 24 k-points) to 61 s (48 atoms, 12 k-points) on 16 vCPUs (AMD EPYC), summing to 3.7 min.", "r²SCAN single point, 7 runs: from 8 s (4 atoms, 400 k-points) to 45 s (20 atoms, 40 k-points, cell with vacuum) on 4 vCPUs (AMD EPYC), summing to 2.7 min.", "r²SCAN single point, 5 runs (cell with vacuum): from 20 s (32 atoms, 15 k-points) to 47 s (48 atoms, 15 k-points) on 16 vCPUs, summing to 2.6 min.", "r²SCAN single point with band energies, 3 runs (cell with vacuum): from 56 s (28 atoms, 40 k-points, bands at 26 k-points) to 79 s (48 atoms, 15 k-points, bands at 14 k-points) on 16 vCPUs (AMD EPYC), summing to 3.2 min.", "r²SCAN single point with band energies, 2 runs (4 atoms, bands at 1 k-point): 5 s (196 k-points) and 6 s (320 k-points) on 4 vCPUs (AMD EPYC).", "HSE06 single point with band energies (4 atoms, 196 k-points, bands at 1 k-point): 12 s on 16 vCPUs (AMD EPYC 9R45).", "HSE06 single point, 3 runs (cell with vacuum): from 3.4 min (20 atoms, 15 k-points) to 21 min (32 atoms, 6 k-points) on 16 vCPUs (AMD EPYC), summing to 30 min.", "Together these used 12 vCPU-hours.", "These runs were for 3 cuts of its faces together."]}}